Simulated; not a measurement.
{"material": "amorphous SiO₂/largely crystalline HfO₂ with an oxide layer of 50% Ba and 50% V", "family": "dipole layers between amorphous silica and largely crystalline hafnia", "design": {"dopant": "Ba", "codopant": "V", "share": 50}, "added_cations_1e14_per_cm2": {"Ba": 3.63, "V": 3.63}, "method": "Learned potentials made this structure. NEP89 quenched the two films, and PET-MAD relaxed them, and then, with every mass set to 25 u, melted the middle of the stack at 5000 K, held it at 3200 K for 4.5 ps, cooled it to 1400 K in 9 ps and then to 100 K, and relaxed it. r²SCAN at 500 eV (PAW, Γ point, dipole correction) then relaxed it for up to 12 steps, towards 0.12 eV/Å. Atoms tagged 0 stayed where the potentials put them, and those tagged 2 moved as one body. The undoped stacks' and crystalline oxides' values were calculated beforehand in the DFT code, with the same PAW files. A threshold shift is the vacuum step of a blank, which is the same stack with a layer of HfO₂, less this stack's.", "check_against_measurements": "This method missed its check: for six elements, differences between mean shifts were 0.32 V off, where 0.25 was allowed and predicting no change gives 0.44. That supports a large change's direction, and not its size. The other quantities are unchecked. No measured shift was compared for Ba. No measured shift was compared for V.", "limits": "There is no silicon channel, gate metal or fixed charge, and the layer was put at the interface by hand. The potentials have no explicit long-range electrostatics. PET-MAD's energies favour large dipoles more than r²SCAN's do, so it probably exaggerates differences between layers. The slab's free faces can set its gap. The melt's height is fixed by an assumed volume for each oxide, which the added thickness mostly repeats.", "note": "This is one small glass. Its step scatters from glass to glass by 0.6 to 1.2 V, depending on the layer, so only the mean of many is a prediction. A state's shares are as the DFT code divides it among the atoms, and another division would give other shares.", "zero_of_the_shifts": "The blank only adds HfO₂ to HfO₂, which should shift nothing, yet its vacuum step lies 0.26 ± 0.05 V from that of the stack with no layer, for an unknown cause. So the zero of these shifts is unsure by about that much, and those from the blank were mostly more negative than the measured ones.", "threshold_shift_of_all_cells_V": {"mean": -0.621, "standard_error": 0.083, "cells": 127, "mean_from_the_stack_with_no_layer": -0.362}, "r2SCAN": {"vacuum_step_hafnia_less_silica_eV": 0.051, "slab_gap_eV": 2.627, "highest_filled_state_shares": {"Si": 0.0, "O": 0.95, "Hf": 0.04, "Ba": 0.0, "V": 0.0}, "lowest_empty_state_shares": {"Si": 0.01, "O": 0.26, "Hf": 0.01, "Ba": 0.01, "V": 0.72}, "threshold_shift_V": -1.83, "largest_force_left_eV_per_angstrom": 0.087, "dopants": {"Ba": {"effective_coordination_number": 5.87, "oxygen_bond_angstrom": 2.726, "share_of_its_oxygens_on_Si": 0.33, "share_of_its_oxygens_on_Hf": 0.54}, "V": {"effective_coordination_number": 3.76, "oxygen_bond_angstrom": 1.706, "share_of_its_oxygens_on_Si": 0.13, "share_of_its_oxygens_on_Hf": 0.47}}, "Si_O_Si_bridges": 45, "oxygens_on_one_Si": 6, "O_O_bonds": 0}, "structure_from_the_learned_potentials": {"cell_angstrom": [10.5, 10.5, 30.0], "elements": "Si O O Si O O O O O O O O O O Si O O O O Si O Si O Si O O O Si O O Si O Si Si O O O O O Si O O Si Si Si Si Si O O O O O O Si Si O O O Si Si Si Si O O O O O O Si Si O O O O O Hf O O Hf Hf O O O Hf Hf O Hf O Hf O O Hf O O O O O O O O O O Hf Hf O Hf O Hf Hf Hf O O Hf O O O O O O O O Hf O O O O O O Hf O O Hf O Hf Hf O Hf O Hf Hf Hf O O O O Ba Ba V O O Ba O O Ba O V O O V O O O O O V O", "tags": "0110000011001011011111110101001001100110111010111110011011000011000001101222211212122212221112222212212111211111211122111211212112221111222121221111111111111111111111", "positions_angstrom": [[5.218, 5.362, 8.033], [1.686, 5.644, 10.755], [8.092, 3.735, 9.338], [4.324, 3.213, 6.144], [1.137, 1.319, 5.96], [6.629, 0.207, 6.163], [0.399, 10.289, 8.114], [4.559, 6.758, 7.474], [0.281, 3.823, 9.541], [2.121, 1.622, 13.712], [2.836, 3.386, 5.502], [2.194, 7.564, 6.69], [0.643, 7.979, 10.032], [7.838, 1.337, 8.28], [1.498, 2.724, 9.397], [9.472, 5.941, 10.041], [4.456, 1.588, 6.273], [9.537, 9.83, 10.088], [4.303, 6.286, 11.667], [0.708, 2.133, 13.122], [5.566, 5.713, 9.567], [4.566, 9.627, 9.45], [3.026, 2.631, 10.093], [3.753, 1.394, 13.756], [0.028, 6.51, 5.542], [5.393, 8.422, 10.195], [10.154, 7.907, 7.695], [0.31, 6.558, 10.719], [5.563, 3.87, 5.268], [4.366, 4.037, 7.567], [9.917, 0.811, 10.716], [4.326, 9.26, 6.322], [7.028, 4.199, 5.97], [9.443, 4.622, 9.088], [1.637, 10.115, 18.917], [3.38, 8.829, 8.686], [7.637, 2.713, 6.178], [4.067, 10.268, 13.965], [4.363, 1.97, 12.333], [1.472, 2.885, 6.239], [0.989, 3.557, 12.329], [4.987, 5.104, 14.063], [4.032, 6.09, 13.263], [0.607, 7.782, 6.372], [1.384, 5.128, 12.289], [0.201, 0.11, 6.493], [3.816, 8.83, 14.865], [6.829, 6.952, 11.74], [8.479, 1.598, 10.74], [4.474, 2.158, 14.957], [4.138, 0.214, 10.564], [1.792, 2.91, 7.83], [9.182, 0.542, 6.182], [5.567, 6.824, 10.783], [7.485, 2.235, 9.612], [9.522, 5.233, 7.591], [5.886, 2.25, 10.111], [0.008, 0.946, 12.235], [10.381, 8.952, 8.927], [7.81, 1.194, 6.678], [5.103, 0.162, 6.714], [3.623, 8.076, 7.261], [0.685, 1.429, 9.909], [5.178, 8.695, 15.81], [5.194, 0.178, 8.322], [0.514, 9.245, 5.658], [6.644, 5.122, 7.265], [0.252, 3.848, 5.766], [9.777, 5.136, 6.004], [4.356, 1.84, 10.713], [0.078, 6.206, 12.369], [8.309, 4.967, 5.282], [8.814, 4.314, 19.224], [5.39, 8.55, 22.907], [5.391, 5.831, 22.723], [1.893, 7.086, 24.304], [1.892, 5.832, 22.723], [9.781, 1.726, 18.697], [8.701, 5.841, 20.618], [5.388, 1.83, 24.296], [0.244, 3.554, 17.247], [3.638, 0.537, 24.661], [3.633, 10.462, 21.008], [7.139, 9.668, 23.193], [0.14, 4.423, 23.21], [1.887, 3.306, 22.914], [0.074, 8.856, 18.94], [7.136, 2.978, 24.73], [8.887, 1.83, 24.298], [8.889, 3.309, 22.917], [10.057, 2.601, 14.182], [3.62, 3.709, 19.009], [7.221, 9.909, 21.1], [7.139, 8.232, 24.726], [1.883, 0.582, 22.709], [8.894, 5.837, 22.729], [8.886, 0.584, 22.71], [1.892, 8.552, 22.906], [5.72, 9.973, 18.962], [0.137, 2.977, 24.732], [5.388, 0.58, 22.708], [2.149, 2.292, 19.385], [3.639, 4.42, 23.203], [1.777, 0.684, 20.573], [0.132, 4.943, 21.025], [5.335, 6.166, 20.598], [3.641, 8.234, 24.725], [2.084, 6.134, 20.635], [5.36, 3.85, 15.81], [0.274, 3.484, 19.456], [6.152, 5.837, 16.272], [5.371, 4.805, 19.093], [5.39, 7.084, 24.305], [3.785, 3.779, 17.037], [7.334, 1.872, 20.327], [1.867, 4.832, 19.037], [7.136, 0.536, 24.665], [3.643, 5.789, 24.678], [2.513, 8.871, 15.724], [0.094, 2.05, 20.954], [10.255, 8.528, 16.948], [3.64, 9.669, 23.189], [7.043, 4.645, 21.063], [6.567, 3.144, 17.238], [7.141, 5.789, 24.683], [3.615, 4.631, 21.018], [8.891, 8.555, 22.915], [0.127, 9.857, 21.017], [6.876, 3.448, 19.142], [5.39, 3.305, 22.911], [0.148, 5.79, 24.686], [1.886, 1.83, 24.297], [9.219, 6.264, 15.993], [5.53, 0.612, 20.514], [7.235, 8.598, 19.339], [3.868, 6.735, 17.046], [0.141, 9.671, 23.191], [0.135, 0.536, 24.666], [8.893, 7.087, 24.311], [8.978, 0.751, 20.566], [7.139, 4.423, 23.208], [8.302, 8.29, 14.605], [3.637, 2.978, 24.726], [0.144, 8.233, 24.725], [9.088, 7.389, 19.445], [3.492, 0.339, 17.289], [6.57, 9.31, 13.008], [5.422, 7.197, 16.981], [7.468, 8.142, 17.24], [7.266, 3.397, 14.6], [1.377, 6.281, 16.705], [4.955, 2.236, 19.467], [5.694, 7.3, 18.754], [8.011, 5.752, 13.694], [7.786, 0.939, 13.6], [10.186, 1.953, 17.021], [3.696, 7.238, 20.78], [8.646, 1.485, 16.162], [8.359, 2.101, 14.58], [1.232, 7.326, 19.336], [0.926, 1.032, 16.566], [4.025, 7.652, 13.752], [7.058, 7.2, 20.874], [8.798, 9.93, 19.052], [8.805, 7.874, 16.183], [2.482, 5.498, 13.398]]}, "structure_after_r2SCAN": {"cell_angstrom": [10.5, 10.5, 30.0], "elements": "Si O O Si O O O O O O O O O O Si O O O O Si O Si O Si O O O Si O O Si O Si Si O O O O O Si O O Si Si Si Si Si O O O O O O Si Si O O O Si Si Si Si O O O O O O Si Si O O O O O Hf O O Hf Hf O O O Hf Hf O Hf O Hf O O Hf O O O O O O O O O O Hf Hf O Hf O Hf Hf Hf O O Hf O O O O O O O O Hf O O O O O O Hf O O Hf O Hf Hf O Hf O Hf Hf Hf O O O O Ba Ba V O O Ba O O Ba O V O O V O O O O O V O", "tags": "0110000011001011011111110101001001100110111010111110011011000011000001101222211212122212221112222212212111211111211122111211212112221111222121221111111111111111111111", "positions_angstrom": [[5.218, 5.362, 8.033], [1.723, 5.66, 10.65], [8.083, 3.754, 9.337], [4.324, 3.213, 6.144], [1.137, 1.319, 5.96], [6.629, 0.207, 6.163], [0.399, 10.289, 8.114], [4.559, 6.758, 7.474], [0.26, 3.812, 9.522], [2.11, 1.778, 13.685], [2.836, 3.386, 5.502], [2.194, 7.564, 6.69], [0.681, 8.005, 10.009], [7.838, 1.337, 8.28], [1.49, 2.73, 9.394], [9.498, 5.974, 10.006], [4.456, 1.588, 6.273], [9.547, 9.834, 10.09], [4.305, 6.572, 11.63], [0.69, 2.238, 13.073], [5.553, 5.733, 9.57], [4.561, 9.651, 9.443], [3.03, 2.65, 10.034], [3.751, 1.626, 13.688], [0.028, 6.51, 5.542], [5.476, 8.486, 10.104], [10.154, 7.907, 7.695], [0.35, 6.574, 10.669], [5.563, 3.87, 5.268], [4.366, 4.037, 7.567], [9.929, 0.821, 10.718], [4.326, 9.26, 6.322], [7.028, 4.199, 5.97], [9.438, 4.632, 9.091], [1.481, 10.741, 18.763], [3.38, 8.829, 8.686], [7.637, 2.713, 6.178], [4.079, 10.509, 13.837], [4.361, 2.141, 12.252], [1.472, 2.885, 6.239], [1.04, 3.583, 12.18], [5.033, 5.517, 14.022], [3.965, 6.361, 13.208], [0.607, 7.782, 6.372], [1.442, 5.146, 12.194], [0.201, 0.11, 6.493], [3.792, 9.116, 14.767], [6.899, 7.035, 11.662], [8.488, 1.604, 10.721], [4.462, 2.449, 14.855], [4.15, 0.25, 10.56], [1.792, 2.91, 7.83], [9.182, 0.542, 6.182], [5.62, 6.912, 10.738], [7.493, 2.247, 9.602], [9.522, 5.233, 7.591], [5.894, 2.267, 10.06], [0.015, 0.996, 12.232], [10.381, 8.952, 8.927], [7.81, 1.194, 6.678], [5.103, 0.162, 6.714], [3.623, 8.076, 7.261], [0.697, 1.422, 9.896], [5.28, 8.858, 15.435], [5.194, 0.178, 8.322], [0.514, 9.245, 5.658], [6.644, 5.122, 7.265], [0.252, 3.848, 5.766], [9.777, 5.136, 6.004], [4.36, 1.886, 10.662], [0.151, 6.236, 12.308], [8.309, 4.967, 5.282], [8.651, 4.93, 19.061], [5.215, 9.236, 22.73], [5.216, 6.517, 22.545], [1.718, 7.772, 24.127], [1.717, 6.518, 22.545], [9.656, 2.304, 18.535], [8.537, 6.478, 20.444], [5.213, 2.516, 24.119], [0.074, 4.135, 17.051], [3.463, 1.223, 24.483], [3.459, 11.095, 20.834], [6.964, 10.354, 23.016], [-0.035, 5.109, 23.033], [1.712, 3.991, 22.737], [-0.077, 9.491, 18.796], [6.961, 3.663, 24.553], [8.712, 2.516, 24.121], [8.714, 3.994, 22.74], [9.999, 2.812, 14.031], [3.468, 4.294, 18.835], [7.062, 10.537, 20.912], [6.964, 8.918, 24.549], [1.708, 1.268, 22.532], [8.718, 6.522, 22.551], [8.711, 1.269, 22.532], [1.716, 9.238, 22.729], [5.555, 10.576, 18.786], [-0.038, 3.663, 24.554], [5.213, 1.265, 22.531], [1.981, 2.921, 19.23], [3.464, 5.106, 23.026], [1.601, 1.323, 20.404], [-0.024, 5.597, 20.829], [5.171, 6.776, 20.404], [3.466, 8.92, 24.548], [1.928, 6.755, 20.45], [5.318, 4.2, 15.702], [0.112, 4.115, 19.27], [6.326, 6.142, 16.192], [5.216, 5.395, 18.893], [5.215, 7.77, 24.128], [3.715, 4.133, 16.871], [7.16, 2.5, 20.201], [1.731, 5.45, 18.834], [6.961, 1.222, 24.488], [3.468, 6.475, 24.5], [2.613, 9.332, 15.774], [-0.09, 2.709, 20.778], [10.185, 9.166, 16.775], [3.465, 10.354, 23.012], [6.868, 5.295, 20.887], [6.5, 3.544, 17.136], [6.966, 6.475, 24.506], [3.457, 5.274, 20.834], [8.716, 9.241, 22.738], [-0.055, 10.505, 20.836], [6.729, 4.049, 19.009], [5.215, 3.99, 22.734], [-0.027, 6.475, 24.509], [1.711, 2.516, 24.12], [9.236, 6.798, 15.976], [5.364, 1.218, 20.356], [7.071, 9.224, 19.132], [3.932, 6.976, 16.662], [-0.034, 10.356, 23.014], [-0.04, 1.221, 24.489], [8.718, 7.773, 24.134], [8.805, 1.379, 20.389], [6.964, 5.108, 23.031], [8.366, 8.703, 14.414], [3.462, 3.664, 24.549], [-0.031, 8.919, 24.547], [8.954, 8.026, 19.304], [3.39, 0.935, 17.193], [6.538, 9.516, 12.897], [5.469, 7.505, 16.749], [7.404, 8.68, 17.038], [7.215, 3.689, 14.454], [1.35, 6.941, 16.602], [4.785, 2.844, 19.349], [5.571, 7.854, 18.492], [8.057, 6.047, 13.755], [7.642, 1.184, 13.524], [10.066, 2.512, 16.865], [3.542, 7.861, 20.528], [8.542, 1.854, 16.052], [8.274, 2.364, 14.447], [1.092, 7.955, 19.143], [0.836, 1.619, 16.439], [3.633, 7.881, 13.698], [6.877, 7.839, 20.662], [8.627, 10.553, 18.858], [8.784, 8.41, 16.044], [2.547, 5.506, 13.28]]}, "run_times": ["melt and quench of 2 cells with the learned potential PET-MAD, 64 runs (166 atoms): 2,913 to 5,235 s each on 4 vCPUs (AMD EPYC, Intel Xeon).", "r²SCAN relaxation, 128 runs (166 atoms): 122 to 1,188 s each on 16 vCPUs (AMD EPYC, Intel Xeon).", "HSE06 single point, 4 runs (166 atoms): 581 to 1,053 s each on 16 vCPUs (AMD EPYC)."]}